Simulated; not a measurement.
{"formula": "Ti2RuPt", "space_group": "P4/mmm", "property": "Bader charges", "method": {"name": "r²SCAN, with Bader's analysis of the density", "program": "our DFT code", "known_error": "In our tests on over 100 crystals, our DFT code's and VASP's mean charges of an element differed by 0.01 e in the median, and by about 0.3 e at most, in perchlorates, where our DFT code's match a calculation with all the electrons."}, "notes": ["A Bader charge is not an oxidation state: in a salt it's usually smaller, and in an alloy it also counts how the atoms share the space.", "Our own script averages the atoms' charges, and gives any maximum of the density on a bond between two like atoms of a non-metal or metalloid to those atoms.", "Electrons between the atoms, as in an electride, count as an atom's unless the density has a maximum there.", "The values leave out spin–orbit coupling."], "values": {"mean_charges_e": {"Ti": 1.48, "Ru": -1.33, "Pt": -1.64}, "mean_basin_volumes_Å3": {"Ti": 9.3, "Ru": 19.8, "Pt": 21.6}}, "structure": {"cell": {"a": 3.178, "c": 5.953}, "sites": [["Ti", "2g", 0, 0, 0.2443], ["Ru", "1c", 0.5, 0.5, 0], ["Pt", "1d", 0.5, 0.5, 0.5]], "relaxed_in": "r²SCAN", "starting_structure": "a calculated one from the Alexandria database"}, "ground_state": {"method": "r²SCAN", "program": "our DFT code", "energy_above_hull_meV_per_atom": 103, "magnetic_order": "none"}, "run_times": {"this_property": ["Our DFT code, r²SCAN single point with Bader charges (4 atoms, 3,584 k-points): 37 s on 4 vCPUs (Intel Xeon)."]}}